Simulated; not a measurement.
{"formula": "AgAuH2F8", "space_group": "C2/m", "property": "refractive index and optical absorption", "method": {"name": "r²SCAN+rVV10 by independent particles, moved to HSE06's gap, without excitons, local fields, phonons or spin–orbit coupling", "program": "dft", "known_error": "In our tests on 54 crystals with direct gaps over 1.2 eV, it missed the refractive index measured below the gap by 3% on average, while Abbe numbers were about a quarter too high, and absorption near the edge was often only half the measured."}, "notes": ["Coordinates of k are in the reciprocal axes of the conventional cell.", "The remaining notes are on the crystal's structure and ground state.", "r²SCAN+rVV10 puts Cu's and Ag's filled d levels too high, so such a compound's gap is typically 1 to 2 eV too narrow, and can close."], "caution": "Some of these results are doubtful; see the notes after them.", "structure": {"cell": {"a": 7.904, "b": 5.395, "c": 6.971, "beta": 97.18}, "sites": [["Ag", "2a", 0, 0, 0], ["Au", "2c", 0, 0, 0.5], ["H", "4i", 0.3142, 0, 0.7937], ["F", "4i", 0.2437, 0, 0.5417], ["F", "4i", 0.3107, 0, 0.9289], ["F", "8j", -0.0054, 0.2328, 0.2891]], "relaxed_in": "r²SCAN+rVV10", "starting_structure": "a calculated one from the Alexandria database"}, "values": {"refractive_index_at_long_wavelengths": 1.95, "electronic_permittivity": 3.9, "refractive_index_at_589_nm": 3.02, "refractive_index_at_589_nm_by_polarisation": {"perpendicular to the bc plane": 1.88, "along b": 1.91, "along c": 5.26}, "birefringence_at_long_wavelengths": 0.697, "birefringence_at_589_nm": 3.384, "abbe_number": null, "onset_of_direct_absorption_at_1_per_μm_eV": 1.99, "onset_above_band_gap_eV": 0.05, "onset_of_direct_absorption_at_10_per_μm_eV": 2.05, "direct_absorption_at_589_nm_per_μm": 22, "efficiency_of_an_ideal_solar_cell_0.5_μm_thick_by_direct_absorption_percent": 20.7}, "ground_state": {"method": "r²SCAN+rVV10", "program": "dft", "energy_above_hull_meV_per_atom": 53, "magnetic_order": "none"}, "notes_on_the_results": {"notes": ["Every transition is moved up by 1.02 eV, which makes the least direct gap 1.98 eV, as in HSE06. The band gap in HSE06 is 1.94 eV, and without phonons nothing is absorbed between the two.", "The transition across r²SCAN+rVV10's least direct gap, at the zone-boundary point k = (0.5, 0.5, −0.5), is weak: its Kane energy 2|p|²/m is 0.02 eV, as a mean over polarisations. No transition at that point up to 3.0 eV higher has a mean Kane energy of 1 eV. But absorption is strong just above that gap, so the transition across the least direct gap doesn't describe the edge.", "Some polarisation reaches 1 per μm at 1.98 eV, and at 2.09 eV all of them do, a spread of 0.11 eV. The first polarisation lies nearly perpendicular to the bc plane and the last along b, 90° apart.", "Up to 9 eV, the mean ε₂, smoothed by 0.1 eV, has peaks of 8.7 at 2.2 eV, 0.64 at 3.0 eV, 3.5 at 5.4 eV and 8.5 at 7.1 eV.", "Light of 589 nm lies above the direct gap, so the index there is the real part of a complex one, which we haven't tested and which can change fast with the wavelength. The mean index doesn't rise from 656 nm to 486, where it is 2.50 and 1.00, so it has no Abbe number.", "The mean indices, the absorption, its onsets and the efficiency are from n and k averaged over the three principal polarisations, whose permittivities are the eigenvalues of the complex tensor. The electronic permittivity is the mean of those eigenvalues in the static limit, and so needn't be the mean index squared. At 589 nm the three polarisations have indices of 1.88, 1.91 and 5.26, and coefficients 4πk/λ of 5.2, 1.2 and 60 per μm. The onsets that are given for single polarisations are for linear ones, which needn't be these. Where the polarisations differ much, a real film or powder can be far from their mean, depending on its grains' size and orientation.", "Sunlight (AM1.5G) offers 16.1 mA/cm² above the band gap of 1.94 eV, of which a film 500 nm thick on a mirror, with no reflection at its front, absorbs 13.8. With only the radiative loss of a perfect absorber with that gap, a film's efficiency would be 20.7%. That is as uncertain as the absorption near the edge.", "At photon energies where a polarisation has a negative ε₁ and an ε₂ under 0.05, it reflects light and hardly absorbs it, so its k counts as zero in the absorption, the onsets and the efficiency.", "The shift exceeds the gap that it corrects, so the strength of the absorption near the edge is uncertain. Local fields would lower the index and the absorption most for light polarised perpendicular to its chains. If p, d or f levels of Au form a band edge, spin–orbit coupling mixes them, which can brighten a weak or forbidden transition, though not one that parity forbids, and can shrink the spread between polarisations.", "Spin–orbit coupling, which is left out, narrows the least direct gap by 0.07 eV, and may move the onsets by as much.", "The onsets share the error of HSE06's gap. In our one test on a compound with trivalent Cu, Ag or Au, the mixed-valent AgO, HSE06's gap was a few tenths of an eV narrower than the measured one. But that measurement is probably of its wider, direct gap, so the test may show no error. HSE06 often overstates other metals' gaps between d levels."]}, "run_times": {"this_property": ["HSE06 single point with band energies (12 atoms, 108 k-points, bands at 5 k-points): 21 s on 16 vCPUs (Intel Xeon).", "r²SCAN+rVV10 single point with independent-particle optics (12 atoms, 240 k-points, 120-point k-mesh for the optics, 82 bands, k·p interpolation between the k-points): 23 s on 16 vCPUs (Intel Xeon).", "r²SCAN+rVV10 single point with independent-particle optics (12 atoms, 240 k-points, 1 k-point for the optics, 16 empty bands): 14 s on 16 vCPUs (Intel Xeon).", "Together these used 15 vCPU-minutes."]}}